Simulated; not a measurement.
{"formula": "Fe2P2O7", "space_group": "P-1", "property": "surface energy and band edges", "of": {"face": "(0 1 0)", "termination": "2 O, with Fe at 0.31 Å beneath it as cut"}, "method": {"name": "r²SCAN+U (U = 2.5 eV on Fe) on a slab, with HSE06 for the band edges that are marked so", "program": "dft", "known_error": "Magnets with a gap are untested, and on ten faces of other crystals ionisation energies were on average 0.8 eV too low in r²SCAN and 0.4 eV off in HSE06, and up to 1.7 and 1.1 too low. No slab in those tests had a U."}, "notes": ["Those differ slightly, which adds to the error of any difference between the runs, and can by itself fail a check.", "The slab was started in the crystal's magnetic order, and no other was tried at the face.", "The band edges are the crystal's own, and leave out the face's states in the gap.", "The moments are sizes, for each element's outermost atoms, however deep those lie. Each is within a sphere whose radius is about 0.4 of its atom's shortest bond, so a change in that bond at the face changes the value by that alone.", "The cut breaks 16.2 Fe–O (2.07 to 2.18 Å) bonds per nm², for the two new faces together.", "The slab is bare and stoichiometric. A learned potential (PET-OMat) chose its cut and starting positions, from which r²SCAN+U relaxed it, with its middle held. A reconstruction may have been missed.", "The remaining notes are on the crystal's structure and ground state.", "In our tests on oxides, the gap in r²SCAN with a U missed measured ones by 0.5 eV on average, and was about as often too wide as too narrow.", "r²SCAN+U can choose the wrong magnetic order, or give one to a crystal that really has none."], "caution": "Some of these results are doubtful; see the notes after them.", "values": {"surface_energy_J_per_m2": 0.62, "ionisation_energy_eV": 5.66, "electron_affinity_eV": 2.17, "ionisation_energy_hse06_eV": 5.88, "electron_affinity_hse06_eV": 1.68, "gap_at_face_eV": 2.73, "filled_surface_states_above_valence_top_eV": 0.11, "empty_surface_states_below_conduction_bottom_eV": 0.66, "tensile_surface_stress_averaged_over_directions_N_per_m": 3.1, "outer_atoms_move_out_from_slab_middle_A": {"O": {"least": -0.18, "greatest": 0.05}}, "moment_within_spheres_of_topmost_atoms_μB": {"Fe": 3.38}, "their_moment_within_spheres_in_the_crystal_μB": {"Fe": 3.43}}, "structure": {"cell": {"a": 4.503, "b": 5.253, "c": 5.525, "alpha": 103.7, "beta": 97.93, "gamma": 99.09}, "sites": [["Fe", "2i", 0.4826, 0.318, 0.6991], ["P", "2i", 0.0914, 0.784, 0.7868], ["O", "1a", 0, 0, 0], ["O", "2i", 0.2126, 0.3812, 0.3698], ["O", "2i", 0.2757, 0.9351, 0.6355], ["O", "2i", 0.2786, 0.6223, 0.9195]], "relaxed_in": "r²SCAN+U (U = 2.5 eV on Fe)", "starting_structure": "a measured one from the Crystallography Open Database", "slab": {"atoms": 66, "thickness_A": 30.0, "surface_cell": {"a": 4.5, "b": 5.53, "gamma": 97.9}}}, "ground_state": {"method": "r²SCAN+U", "program": "dft", "energy_above_hull_meV_per_atom": 0, "magnetic_order": "antiferromagnetic"}, "notes_on_the_results": {"notes": ["In HSE06 the crystal and the slab may have their open shells in different states, so its band edges are less sure.", "In the slab's middle, the orbitals that have a U started from the crystal's own filling. Near its faces they went on from a thinner slab's, which had started from that too. The free atoms were slightly shaken. Some or all of the outer Fe ions ended in another filling than the crystal's. The outer ions' other fillings weren't searched, and one may lie lower."]}, "run_times": {"this_property": ["The learned potential PET-OMat, first guess at the structure, which DFT may not use (22 atoms): 12 s on 4 vCPUs (AMD EPYC).", "The learned potential PET-OMat, screening and relaxations of candidate slabs, 4 runs: from 2.4 min (at most 96 atoms, 1 face) to 11 min (at most 96 atoms, 12 faces) on 16 vCPUs (AMD EPYC), summing to 24 min.", "r²SCAN+U relaxation in a fixed cell, 8 runs (spin-polarised): from 43 s (22 atoms, 50 k-points, 6 steps) to 7.5 min (66 atoms, 6 k-points, cell with vacuum, 26 steps) on 16 vCPUs (AMD EPYC), summing to 20 min.", "r²SCAN+U single point, 11 runs (spin-polarised): from 11 s (22 atoms, 60 k-points) to 85 s (66 atoms, 20 k-points, cell with vacuum) on 16 vCPUs (AMD EPYC), summing to 7.5 min.", "r²SCAN+U single point with band energies, 3 runs (spin-polarised): from 10 s (22 atoms, 32 k-points, bands at 1 k-point) to 3.3 min (66 atoms, 20 k-points, bands at 38 k-points, cell with vacuum) on 16 vCPUs (AMD EPYC), summing to 6.1 min.", "r²SCAN+U single point with band energies (22 atoms, 24 k-points, bands at 1 k-point, spin-polarised): 16 s on 4 vCPUs (AMD EPYC).", "HSE06 single point with band energies (22 atoms, 24 k-points, bands at 7 k-points, spin-polarised): 62 s on 16 vCPUs (AMD EPYC).", "HSE06 single point, 2 runs (44 atoms, spin-polarised, cell with vacuum): 45 min (9 k-points) and 53 min (6 k-points) on 16 vCPUs (AMD EPYC).", "r²SCAN+U relaxation in a fixed cell, with its SCF unconverged (44 atoms, 12 k-points, spin-polarised, cell with vacuum): 6.6 min on 16 vCPUs (AMD EPYC).", "r²SCAN+U relaxation in a fixed cell (44 atoms, 12 k-points, spin-polarised, cell with vacuum, 8 steps): 20 min on 32 vCPUs (AMD EPYC).", "Together these used 54 vCPU-hours.", "These runs were for 4 cuts of its faces together."]}}